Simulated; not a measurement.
{"formula": "Y2IrAs", "space_group": "Amm2", "property": "optical response and colour of a metal", "method": {"name": "r²SCAN", "program": "dft", "known_error": "In our tests on 21 metals, its reflectance near 633 nm missed the measured one by 4 percentage points in the median, but by 19 to 28 in copper, TiN and AuAl₂, and in an earlier test by 38 in VN."}, "notes": ["The spectrum is that of independent particles, without local fields or spin–orbit coupling. The free electrons' damping isn't calculated, but taken as 0.1 eV. The transitions between bands are smeared by 0.1 eV, and their lifetimes, which would smooth peaks and dips, are left out.", "A reflectance is a flat surface's at normal incidence, and the colour is that of its mirror reflection in daylight. They and ε are means over polarisations. The film is free-standing and has that mean ε, and the sunlight is AM1.5G. The sphere is far smaller than the wavelength, and a value for a range is a mean over photon energy. The dip is the lowest clear local minimum from 390 to 750 nm, and its place is only rough.", "The lowest plasmon is taken as the first energy at which ε₁ rises through zero with an ε₂ under 2, or under 5 if that zero is sharp. The strongest peak of energy loss can lie far higher. Over 8 eV ε₁ often grazes zero, so the plasmon can be many eV wide, and another zero could have counted. Its energy hasn't been tested against measurement."], "values": {"unscreened_plasma_energy_of_free_electrons_eV": 2.29, "least_unscreened_plasma_energy_over_polarisations_eV": 0.97, "polarisation_of_plasmon_and_onset": "along b", "lowest_plasmon_eV": 14.8, "interband_onset_eV": null, "reflectance_percent": {"450 nm": 49, "550 nm": 50, "633 nm": 42, "650 nm": 40}, "permittivity_at_633_nm": {"ε1": 14, "ε2": 13}, "dip_in_reflectance": {"wavelength_nm": 670, "reflectance_percent": 39}, "interband_ε2": {"0.5 eV": 21, "0.75 eV": 28, "1 eV": 29, "1.25 eV": 27, "1.5 eV": 16, "2 eV": 15, "3 eV": 15, "5 eV": 8.9}, "colour_CIELAB": {"L*": 75, "a*": -5, "b*": -1, "C*": 5}, "sunlight_absorbed_by_an_opaque_piece_percent": 50, "daylight_through_a_10_nm_film_percent": 21, "width_of_hyperbolic_range_eV": 0.0, "absorption_of_a_small_sphere_in_water_um2_per_um3": {"400 to 700 nm": 12, "700 to 1350 nm": 5.9}, "mean_interband_ε2_from_800_to_2500_nm": 25}, "structure": {"cell": {"a": 4.247, "b": 3.869, "c": 10.686}, "sites": [["Y", "2a", 0, 0, 0], ["Y", "2b", 0.5, 0, 0.2789], ["Ir", "2a", 0, 0, 0.7316], ["As", "2b", 0.5, 0, 0.5598]], "relaxed_in": "r²SCAN", "starting_structure": "a calculated one from the Alexandria database"}, "ground_state": {"method": "r²SCAN", "program": "dft", "energy_above_hull_meV_per_atom": 115, "magnetic_order": "none"}, "notes_on_the_results": {"notes": ["The free electrons' plasma energy is 2.29 eV (2.4 along a, 3.0 along b and 1.0 along c). The plasmon is given for light polarised along b, where the crystal conducts best. That polarisation's ε₁ first rises through zero at 0.45 eV, but with an ε₂ of 47 that is too damped to count as a plasmon. The lowest zero that is sharp, or has little loss, is the plasmon at 14.80 eV.", "Up to 8 eV, the mean ε₂ of the transitions between bands has local peaks of 29 at 1.0 eV and 23 at 2.3 eV. For light polarised along b, the ε₂ of the transitions between bands is already over 1 at 0.3 eV, the lowest energy that is looked at, so no onset is given. A clear window, in which it stays under 1 just above the plasmon, is looked for only where the plasmon lies under 5 eV.", "At 633 nm, by axis, ε is 16 + 17i along a, 6.4 + 9.0i along b and 20 + 14i along c. Depending on the polarisation, it reflects 46% along a, 34% along b and 46% along c, a contrast of 12 points.", "Between 0.5 and 5 eV, a small sphere of it in water absorbs with its most prominent peak at 1.68 eV, where its cross-section for each volume is 9.8 μm² per μm³ and ε is −0.47 + 10i for the polarisation that absorbs most. By 5 eV that cross-section has risen further, to 49. The sphere's plasmon needs ε₁ near −3.5 and a small ε₂.", "From 2.73 eV to 5.46 eV, ε₁ is negative for one polarisation and positive for another, and that is the widest of several such stretches. But to count as hyperbolic it has to be larger in size than ε₂ in both, and no such range is 0.05 eV wide. Within that stretch it comes nearest at 3.73 eV, where ε is −2.0 + 10i along a, 1.5 + 7.5i along b and −2.2 + 11i along c.", "The remaining notes are on the crystal's structure and ground state.", "Spin–orbit coupling takes the ground state's density of states at the Fermi level from 0.26 to 0.32 per eV per atom."]}, "run_times": {"this_property": ["r²SCAN single point with independent-particle optics (4 atoms, 672 k-points, 336-point k-mesh for the optics, 69 bands, k·p interpolation between the k-points): 81 s on 4 vCPUs (Intel Xeon)."]}}